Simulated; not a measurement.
{"formula": "HfRhPtGa", "space_group": "I-4m2", "property": "optical response and colour of a metal", "method": {"name": "r²SCAN", "program": "dft", "known_error": "In our tests on 21 metals, its reflectance near 633 nm missed the measured one by 4 percentage points in the median, but by 19 to 28 in copper, TiN and AuAl₂, and in an earlier test by 38 in VN."}, "notes": ["The spectrum is that of independent particles, without local fields or spin–orbit coupling. The free electrons' damping isn't calculated, but taken as 0.1 eV. The transitions between bands are smeared by 0.1 eV, and their lifetimes, which would smooth peaks and dips, are left out.", "A reflectance is a flat surface's at normal incidence, and the colour is that of its mirror reflection in daylight. They and ε are means over polarisations. The film is free-standing and has that mean ε, and the sunlight is AM1.5G. The sphere is far smaller than the wavelength, and a value for a range is a mean over photon energy.", "The lowest plasmon is taken as the first energy at which ε₁ rises through zero with an ε₂ under 2, or under 5 if that zero is sharp. The strongest peak of energy loss can lie far higher. Over 8 eV ε₁ often grazes zero, so the plasmon can be many eV wide, and another zero could have counted. Its energy hasn't been tested against measurement."], "structure": {"cell": {"a": 4.076, "c": 7.56}, "sites": [["Hf", "2a", 0, 0, 0], ["Rh", "2c", 0, 0.5, 0.25], ["Pt", "2d", 0, 0.5, 0.75], ["Ga", "2b", 0, 0, 0.5]], "relaxed_in": "r²SCAN", "starting_structure": "a calculated one from the Alexandria database"}, "values": {"unscreened_plasma_energy_of_free_electrons_eV": 2.59, "least_unscreened_plasma_energy_over_polarisations_eV": 1.98, "polarisation_of_plasmon_and_onset": "along c", "lowest_plasmon_eV": 16.68, "interband_onset_eV": null, "reflectance_percent": {"450 nm": 52, "550 nm": 55, "633 nm": 55, "650 nm": 54}, "permittivity_at_633_nm": {"ε1": 8.4, "ε2": 27}, "interband_ε2": {"0.5 eV": 48, "0.75 eV": 33, "1 eV": 21, "1.25 eV": 25, "1.5 eV": 25, "2 eV": 26, "3 eV": 17, "5 eV": 13}, "colour_CIELAB": {"L*": 79, "a*": -3, "b*": 2, "C*": 3}, "sunlight_absorbed_by_an_opaque_piece_percent": 47, "daylight_through_a_10_nm_film_percent": 19, "width_of_hyperbolic_range_eV": 0.0, "absorption_of_a_small_sphere_in_water_um2_per_um3": {"400 to 700 nm": 10, "700 to 1350 nm": 3.6}, "mean_interband_ε2_from_800_to_2500_nm": 29}, "ground_state": {"method": "r²SCAN", "program": "dft", "energy_above_hull_meV_per_atom": 53, "magnetic_order": "none"}, "notes_on_the_results": {"notes": ["The free electrons' plasma energy is 2.59 eV (2.0 across c and 3.5 along c). The plasmon is given for light polarised along c, where the crystal conducts best. That polarisation's ε₁ first rises through zero at 0.89 eV, but with an ε₂ of 28 that is too damped to count as a plasmon. The lowest zero that is sharp, or has little loss, is the plasmon at 16.68 eV.", "Up to 8 eV, the mean ε₂ of the transitions between bands has a local peak of 14 at 5.2 eV. For light polarised along c, the ε₂ of the transitions between bands is already over 1 at 0.3 eV, the lowest energy that is looked at, so no onset is given. A clear window, in which it stays under 1 just above the plasmon, is looked for only where the plasmon lies under 5 eV.", "At 633 nm, by axis, ε is 17 + 18i across c and −8.2 + 45i along c. Depending on the polarisation, it reflects 48% across c and 69% along c, a contrast of 21 points.", "The absorption of a small sphere of it in water has no strong, clear peak between 0.5 and 5 eV, but rises to 35 μm² per μm³ by 5 eV. The sphere's plasmon needs ε₁ near −3.5 and a small ε₂.", "From 1.89 eV to 2.87 eV, ε₁ is negative for one polarisation and positive for another, and that is the widest of several such stretches. But to count as hyperbolic it has to be larger in size than ε₂ in both, and no such range is 0.05 eV wide. Within that stretch it comes nearest at 2.45 eV, where ε is 13 + 28i across c and −8.9 + 19i along c."]}, "run_times": {"this_property": ["r²SCAN single point with independent-particle optics (4 atoms, 972 k-points, 486-point k-mesh for the optics, 73 bands, k·p interpolation between the k-points): 45 s on 4 vCPUs (AMD EPYC)."]}}